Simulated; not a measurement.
{"formula": "In(TeO3)Br", "space_group": "P2_1/c", "property": "infrared spectrum", "method": {"name": "r²SCAN+rVV10, from the harmonic vibrations at Γ and the Born charges, with the response to a field in r²SCAN", "program": "dft", "known_error": "In our tests of r²SCAN on 200 measured infrared and Raman lines of 41 crystals, half of the frequencies were within 1.6% and nine in ten within 7%, soft ones worst, but no intensity was compared with a measurement."}, "notes": ["By symmetry, the optical modes are 18Ag + 18Bg, seen in Raman spectra alone; and 17Au + 16Bu, seen in infrared spectra alone.", "Only a few kinds of bond are examined in naming a mode's motion, so it may also stretch others.", "The lines are at their harmonic, transverse frequencies. Stability away from Γ wasn't calculated. Intensities are areas, averaged over directions and for a mole of the formula as it's written. A relative one has the largest as 100, and is null where symmetry forbids the line. Brackets give the direction of the field that is absorbed. Only the main shares of the kinetic energy are given.", "The values leave out spin–orbit coupling.", "The remaining notes are on the crystal's structure and ground state.", "The gap in r²SCAN+rVV10 is typically 20 to 30% too narrow, by our tests."], "caution": "Some of these results are doubtful; see the notes after them.", "values": {"infrared_active_lines": 33, "strongest_line_cm-1": 655, "its_intensity_km_per_mol": 734, "total_intensity_km_per_mol": 3940, "highest_polar_longitudinal_frequency_cm-1": 796, "lines": [{"frequency_cm-1": 48, "symmetry": "Bg", "relative_intensity": null, "raman_active": true, "kinetic_energy": "Te 33%, Br 32%, In 27%"}, {"frequency_cm-1": 58, "symmetry": "Ag", "relative_intensity": null, "raman_active": true, "kinetic_energy": "In 43%, Te 28%, Br 25%"}, {"frequency_cm-1": 64, "symmetry": "Ag", "relative_intensity": null, "raman_active": true, "kinetic_energy": "Br 66%, In 25%"}, {"frequency_cm-1": 67, "symmetry": "Au (∥ b)", "relative_intensity": 3, "raman_active": false, "kinetic_energy": "Br 72%"}, {"frequency_cm-1": 69, "symmetry": "Au (∥ b)", "relative_intensity": 0, "raman_active": false, "kinetic_energy": "In 77%, Br 15%"}, {"frequency_cm-1": 69, "symmetry": "Ag", "relative_intensity": null, "raman_active": true, "kinetic_energy": "Te 36%, Br 36%, In 22%"}, {"frequency_cm-1": 72, "symmetry": "Bu (⊥ b)", "relative_intensity": 0, "raman_active": false, "kinetic_energy": "Br 99%"}, {"frequency_cm-1": 74, "symmetry": "Bg", "relative_intensity": null, "raman_active": true, "kinetic_energy": "In 83%"}, {"frequency_cm-1": 82, "symmetry": "Bu (⊥ b)", "relative_intensity": 15, "raman_active": false, "kinetic_energy": "Br 46%, Te 29%, In 20%"}, {"frequency_cm-1": 83, "symmetry": "Ag", "relative_intensity": null, "raman_active": true, "kinetic_energy": "Br 65%, Te 22%"}, {"frequency_cm-1": 84, "symmetry": "Bg", "relative_intensity": null, "raman_active": true, "kinetic_energy": "Br 64%, Te 18%"}, {"frequency_cm-1": 117, "symmetry": "Bu (⊥ b)", "relative_intensity": 1, "raman_active": false, "kinetic_energy": "In 54%, Br 32%"}, {"frequency_cm-1": 120, "symmetry": "Ag", "relative_intensity": null, "raman_active": true, "kinetic_energy": "Te 72%"}, {"frequency_cm-1": 121, "symmetry": "Au (∥ b)", "relative_intensity": 0, "raman_active": false, "kinetic_energy": "Te 66%, In 19%"}, {"frequency_cm-1": 122, "symmetry": "Ag", "relative_intensity": null, "raman_active": true, "kinetic_energy": "In 71%, Br 19%"}, {"frequency_cm-1": 123, "symmetry": "Bg", "relative_intensity": null, "raman_active": true, "kinetic_energy": "Br 44%, Te 28%, In 22%"}, {"frequency_cm-1": 128, "symmetry": "Au (∥ b)", "relative_intensity": 1, "raman_active": false, "kinetic_energy": "Br 79%"}, {"frequency_cm-1": 129, "symmetry": "Bu (⊥ b)", "relative_intensity": 0, "raman_active": false, "kinetic_energy": "Te 91%"}, {"frequency_cm-1": 135, "symmetry": "Bg", "relative_intensity": null, "raman_active": true, "kinetic_energy": "Br 44%, Te 38%"}, {"frequency_cm-1": 137, "symmetry": "Ag", "relative_intensity": null, "raman_active": true, "kinetic_energy": "In 44%, O 29%, Te 17%"}, {"frequency_cm-1": 141, "symmetry": "Bu (⊥ b)", "relative_intensity": 18, "raman_active": false, "kinetic_energy": "In 58%, O 22%, Te 19%"}, {"frequency_cm-1": 143, "symmetry": "Ag", "relative_intensity": null, "raman_active": true, "kinetic_energy": "Te 64%, O 20%"}, {"frequency_cm-1": 144, "symmetry": "Bg", "relative_intensity": null, "raman_active": true, "kinetic_energy": "Br 46%, O 27%, Te 23%"}, {"frequency_cm-1": 148, "symmetry": "Au (∥ b)", "relative_intensity": 0, "raman_active": false, "kinetic_energy": "Te 39%, Br 37%, O 20%"}, {"frequency_cm-1": 152, "symmetry": "Bu (⊥ b)", "relative_intensity": 2, "raman_active": false, "kinetic_energy": "O 29%, Te 28%, Br 28%"}, {"frequency_cm-1": 155, "symmetry": "Au (∥ b)", "relative_intensity": 2, "raman_active": false, "kinetic_energy": "O 64%, Br 24%"}, {"frequency_cm-1": 161, "symmetry": "Bg", "relative_intensity": null, "raman_active": true, "kinetic_energy": "Te 40%, Br 39%, O 20%"}, {"frequency_cm-1": 165, "symmetry": "Bu (⊥ b)", "relative_intensity": 24, "raman_active": false, "kinetic_energy": "Br 48%, In 34%, O 16%"}, {"frequency_cm-1": 170, "symmetry": "Au (∥ b)", "relative_intensity": 0, "raman_active": false, "kinetic_energy": "Br 44%, Te 29%"}, {"frequency_cm-1": 172, "symmetry": "Bg", "relative_intensity": null, "raman_active": true, "kinetic_energy": "O 66%, In 25%"}, {"frequency_cm-1": 183, "symmetry": "Ag", "relative_intensity": null, "raman_active": true, "kinetic_energy": "Br 54%, In 32%"}, {"frequency_cm-1": 196, "symmetry": "Ag", "relative_intensity": null, "raman_active": true, "kinetic_energy": "O 93%"}, {"frequency_cm-1": 198, "symmetry": "Bg", "relative_intensity": null, "raman_active": true, "kinetic_energy": "O 78%"}, {"frequency_cm-1": 216, "symmetry": "Bg", "relative_intensity": null, "raman_active": true, "kinetic_energy": "In 45%, Te 33%, O 18%"}, {"frequency_cm-1": 225, "symmetry": "Au (∥ b)", "relative_intensity": 7, "raman_active": false, "kinetic_energy": "In 54%, Te 26%, O 21%"}, {"frequency_cm-1": 225, "symmetry": "Au (∥ b)", "relative_intensity": 2, "raman_active": false, "kinetic_energy": "O 75%, In 15%"}, {"frequency_cm-1": 236, "symmetry": "Au (∥ b)", "relative_intensity": 0, "raman_active": false, "kinetic_energy": "In 53%, O 22%, Te 21%"}, {"frequency_cm-1": 239, "symmetry": "Bu (⊥ b)", "relative_intensity": 0, "raman_active": false, "kinetic_energy": "O 60%, Te 20%, In 18%"}, {"frequency_cm-1": 255, "symmetry": "Bu (⊥ b)", "relative_intensity": 11, "raman_active": false, "kinetic_energy": "O 97%"}, {"frequency_cm-1": 258, "symmetry": "Bg", "relative_intensity": null, "raman_active": true, "kinetic_energy": "In 52%, Te 26%, O 21%"}, {"frequency_cm-1": 288, "symmetry": "Au (∥ b)", "relative_intensity": 21, "raman_active": false, "kinetic_energy": "O 85%"}, {"frequency_cm-1": 292, "symmetry": "Ag", "relative_intensity": null, "raman_active": true, "kinetic_energy": "O 77%"}, {"frequency_cm-1": 294, "symmetry": "Bu (⊥ b)", "relative_intensity": 10, "raman_active": false, "kinetic_energy": "O 85%"}, {"frequency_cm-1": 299, "symmetry": "Ag", "relative_intensity": null, "raman_active": true, "kinetic_energy": "O 70%, In 22%"}, {"frequency_cm-1": 303, "symmetry": "Bu (⊥ b)", "relative_intensity": 67, "raman_active": false, "kinetic_energy": "O 61%, In 28%"}, {"frequency_cm-1": 326, "symmetry": "Bg", "relative_intensity": null, "raman_active": true, "kinetic_energy": "O 78%, Te 20%"}, {"frequency_cm-1": 338, "symmetry": "Ag", "relative_intensity": null, "raman_active": true, "kinetic_energy": "O 85%"}, {"frequency_cm-1": 346, "symmetry": "Au (∥ b)", "relative_intensity": 0, "raman_active": false, "kinetic_energy": "O 78%, Te 22%"}, {"frequency_cm-1": 357, "symmetry": "Bg", "relative_intensity": null, "raman_active": true, "kinetic_energy": "O 86%"}, {"frequency_cm-1": 375, "symmetry": "Au (∥ b)", "relative_intensity": 22, "raman_active": false, "kinetic_energy": "O 95%"}, {"frequency_cm-1": 398, "symmetry": "Bu (⊥ b)", "relative_intensity": 2, "raman_active": false, "kinetic_energy": "O 100%"}, {"frequency_cm-1": 407, "symmetry": "Bg", "relative_intensity": null, "raman_active": true, "kinetic_energy": "O 97%"}, {"frequency_cm-1": 421, "symmetry": "Ag", "relative_intensity": null, "raman_active": true, "kinetic_energy": "O 99%"}, {"frequency_cm-1": 466, "symmetry": "Ag", "relative_intensity": null, "raman_active": true, "kinetic_energy": "O 93%"}, {"frequency_cm-1": 475, "symmetry": "Bu (⊥ b)", "relative_intensity": 39, "raman_active": false, "kinetic_energy": "O 94%"}, {"frequency_cm-1": 496, "symmetry": "Bg", "relative_intensity": null, "raman_active": true, "kinetic_energy": "O 94%"}, {"frequency_cm-1": 511, "symmetry": "Au (∥ b)", "relative_intensity": 0, "raman_active": false, "kinetic_energy": "O 99%"}, {"frequency_cm-1": 591, "symmetry": "Ag", "relative_intensity": null, "raman_active": true, "kinetic_energy": "O 92%", "motion": "stretches Te–O"}, {"frequency_cm-1": 620, "symmetry": "Au (∥ b)", "relative_intensity": 40, "raman_active": false, "kinetic_energy": "O 92%", "motion": "stretches Te–O"}, {"frequency_cm-1": 627, "symmetry": "Bg", "relative_intensity": null, "raman_active": true, "kinetic_energy": "O 92%", "motion": "stretches Te–O"}, {"frequency_cm-1": 651, "symmetry": "Ag", "relative_intensity": null, "raman_active": true, "kinetic_energy": "O 94%", "motion": "stretches Te–O"}, {"frequency_cm-1": 655, "symmetry": "Bu (⊥ b)", "relative_intensity": 100, "raman_active": false, "kinetic_energy": "O 94%", "motion": "stretches Te–O"}, {"frequency_cm-1": 671, "symmetry": "Bu (⊥ b)", "relative_intensity": 87, "raman_active": false, "kinetic_energy": "O 93%", "motion": "stretches Te–O"}, {"frequency_cm-1": 700, "symmetry": "Bg", "relative_intensity": null, "raman_active": true, "kinetic_energy": "O 94%", "motion": "stretches Te–O"}, {"frequency_cm-1": 708, "symmetry": "Au (∥ b)", "relative_intensity": 0, "raman_active": false, "kinetic_energy": "O 92%", "motion": "stretches Te–O"}, {"frequency_cm-1": 734, "symmetry": "Bu (⊥ b)", "relative_intensity": 1, "raman_active": false, "kinetic_energy": "O 96%", "motion": "stretches Te–O"}, {"frequency_cm-1": 737, "symmetry": "Ag", "relative_intensity": null, "raman_active": true, "kinetic_energy": "O 96%", "motion": "stretches Te–O"}, {"frequency_cm-1": 748, "symmetry": "Au (∥ b)", "relative_intensity": 64, "raman_active": false, "kinetic_energy": "O 93%", "motion": "stretches Te–O"}, {"frequency_cm-1": 749, "symmetry": "Bg", "relative_intensity": null, "raman_active": true, "kinetic_energy": "O 93%", "motion": "stretches Te–O"}]}, "structure": {"cell": {"a": 8.557, "b": 6.874, "c": 7.219, "beta": 103.05}, "sites": [["In", "4e", 0.1714, 0.2496, 0.2963], ["Te", "4e", 0.196, 0.7281, 0.5526], ["Br", "4e", 0.414, 0.2081, 0.6127], ["O", "4e", 0.0298, 0.2141, 0.5083], ["O", "4e", 0.1733, 0.5552, 0.7498], ["O", "4e", 0.176, 0.5544, 0.3444]], "relaxed_in": "r²SCAN+rVV10", "starting_structure": "a calculated one from the Materials Project"}, "ground_state": {"method": "r²SCAN+rVV10", "program": "dft", "energy_above_hull_meV_per_atom": 0, "magnetic_order": "none"}, "notes_on_the_results": {"notes": ["The second strongest line, at 671 cm⁻¹, is 87% as strong as the strongest, so a small error could make them change places.", "The Born charges, as means over directions and each element's atoms, are 3.68 for In, 4.10 for Te, −1.25 for Br and −2.18 for O. A line's dipole needn't follow from the mean Born charges, since their principal values run from 3.01 to 5.78 for Te, from −1.58 to −0.68 for Br and from −3.46 to −1.01 for O."]}, "run_times": {"this_property": ["r²SCAN+rVV10 finite-difference Γ-point phonons with their ground state (24 atoms, 24 k-points): 3.8 min on 16 vCPUs (AMD EPYC).", "r²SCAN DFPT permittivity and Born charges with their ground state (24 atoms, 24 k-points, further k-points of its own for the field's response): 32 s on 16 vCPUs (AMD EPYC).", "Together these used 70 vCPU-minutes."]}}